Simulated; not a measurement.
{"formula": "MnRh", "space_group": "Pm-3m", "property": "optical response and colour of a metal", "method": {"name": "r²SCAN", "program": "dft", "known_error": "In our tests on 21 metals, its reflectance near 633 nm missed the measured one by 4 percentage points in the median, but by 19 to 28 in copper, TiN and AuAl₂, and in an earlier test by 38 in VN."}, "notes": ["The spectrum is that of independent particles, without local fields or spin–orbit coupling. The free electrons' damping isn't calculated, but taken as 0.1 eV. The transitions between bands are smeared by 0.1 eV, and their lifetimes, which would smooth peaks and dips, are left out.", "A reflectance is a flat surface's at normal incidence, and the colour is that of its mirror reflection in daylight. They and ε are means over polarisations. The film is free-standing and has that mean ε, and the sunlight is AM1.5G. The sphere is far smaller than the wavelength, and a value for a range is a mean over photon energy.", "These are the figures of the magnetic order that is given, and can change much with that order. The plasma energy and colour can be far off if the moments are false. Its magnetic order, with its orbitals, has less symmetry than the structure, and so adds to any difference between polarisations. Domains, or warmth, would average that part out.", "The lowest plasmon is taken as the first energy at which ε₁ rises through zero with an ε₂ under 2, or under 5 if that zero is sharp. The strongest peak of energy loss can lie far higher. Over 8 eV ε₁ often grazes zero, so the plasmon can be many eV wide, and another zero could have counted. Its energy hasn't been tested against measurement.", "The remaining notes are on the crystal's structure and ground state.", "r²SCAN can give a metal moments that are too large, or that the real one lacks, and can choose the wrong order.", "r²SCAN's large moments on Mn made several metals' volumes over 5% too large in our tests."], "caution": "The crystal's structure or ground state is in some doubt; see the notes after the results.", "values": {"unscreened_plasma_energy_of_free_electrons_eV": 3.85, "polarisation_of_plasmon_and_onset": "in the direction in which the crystal conducts best", "lowest_plasmon_eV": 9.01, "interband_onset_eV": null, "reflectance_percent": {"450 nm": 55, "550 nm": 58, "633 nm": 60, "650 nm": 60}, "permittivity_at_633_nm": {"ε1": -2.4, "ε2": 27}, "interband_ε2": {"0.5 eV": 87, "0.75 eV": 51, "1 eV": 44, "1.25 eV": 31, "1.5 eV": 29, "2 eV": 26, "3 eV": 17, "5 eV": 8.3}, "plasmonic_quality_−ε1/ε2_at_633_nm": 0.09, "colour_CIELAB": {"L*": 81, "a*": 1, "b*": 3, "C*": 3}, "sunlight_absorbed_by_an_opaque_piece_percent": 38, "daylight_through_a_10_nm_film_percent": 19, "width_of_hyperbolic_range_eV": null, "absorption_of_a_small_sphere_in_water_um2_per_um3": {"400 to 700 nm": 13, "700 to 1350 nm": 4.4}, "mean_interband_ε2_from_800_to_2500_nm": 44}, "structure": {"cell": {"a": 3.034}, "sites": [["Mn", "1a", 0, 0, 0], ["Rh", "1b", 0.5, 0.5, 0.5]], "relaxed_in": "r²SCAN", "starting_structure": "a measured one from the Crystallography Open Database"}, "ground_state": {"method": "r²SCAN", "program": "dft", "energy_above_hull_meV_per_atom": 0, "magnetic_order": "antiferromagnetic", "kind_of_order_is_decided_in_this_method": false}, "notes_on_the_results": {"notes": ["The free electrons' plasma energy is 3.85 eV (4.0 at 41° from c, 4.0 at 36° from b and 3.5 at 55° from c). The plasmon is given for light polarised in the direction in which the crystal conducts best. That polarisation's ε₁ first rises through zero at 1.47 eV, but with an ε₂ of 29 that is too damped to count as a plasmon. The lowest zero that is sharp, or has little loss, is the plasmon at 9.01 eV.", "For light polarised in the direction in which the crystal conducts best, the ε₂ of the transitions between bands is already over 1 at 0.3 eV, the lowest energy that is looked at, so no onset is given. A clear window, in which it stays under 1 just above the plasmon, is looked for only where the plasmon lies under 5 eV.", "The absorption of a small sphere of it in water has no strong, clear peak between 0.5 and 5 eV, but rises to 64 μm² per μm³ by 5 eV. The sphere's plasmon needs ε₁ near −3.5 and a small ε₂.", "From 1.47 eV to 1.69 eV, ε₁ is negative for one polarisation and positive for another, and that is the widest of several such stretches. But to count as hyperbolic it has to be larger in size than ε₂ in both, and no such range is 0.05 eV wide. Within that stretch it comes nearest at 1.54 eV, where ε is −1.6 + 30i at 55° from c and 1.7 + 29i at 37° from c.", "The order of its spins splits polarisations that the structure makes alike, so its contrast between polarisations and any hyperbolic range may owe something to that order, and aren't given as values.", "The remaining notes are on the crystal's structure and ground state.", "The magnetic order is undecided, since the lowest states are too close to rank with confidence."]}, "run_times": {"this_property": ["r²SCAN single point with independent-particle optics (8 atoms, 2,048 k-points, 76 empty bands, spin-polarised): 10 min on 16 vCPUs (AMD EPYC)."]}}